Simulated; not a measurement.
{"formula": "GaVO2", "space_group": "C2/m", "property": "electric field gradients and quadrupole couplings", "method": {"name": "r²SCAN+U (U = 1 eV on V)", "program": "dft", "known_error": "In our tests on 74 crystals, none a known magnet or with a U, 83 quadrupole couplings lay typically 10% from the measured ones, but small ones can be far off, and in four salts with nearly degenerate d orbitals Fe's Mössbauer splittings were mostly 1.6 to 3 times too large."}, "notes": ["The gradients are for atoms at rest. Vzz is the tensor's principal value of largest size. A coupling is the size of eQVzz/h, for the isotope's tabulated quadrupole moment Q (Stone, IAEA, INDC(NDS)-0833, 2021).", "The gradients are those of the magnetic state, whose order, uneven filling of the orbitals or slight distortion can give a site a gradient or an asymmetry that the structure's symmetry forbids. Where it makes a site's atoms differ, the largest is given. An NQR line leaves out the hyperfine field of that order, which would split it.", "The remaining notes are on the crystal's structure and ground state.", "r²SCAN+U can choose the wrong magnetic order, or give one to a crystal that really has none.", "With a U, an order of the d orbitals can distort a crystal far more than it really does."], "caution": "Some of these results are doubtful; see the notes after them.", "values": {"sites": {"Ga": {"Vzz_1e21_V_per_m2": 0.65, "asymmetry": 0.22, "Vzz_axis": "at 82° to its shortest bond (to O)", "isotope": "69Ga", "quadrupole_coupling_size_MHz": 2.69, "highest_NQR_line_MHz": 1.36}, "V": {"Vzz_1e21_V_per_m2": -6.31, "asymmetry": 0.95, "isotope": "51V", "quadrupole_coupling_size_MHz": 7.94, "highest_NQR_line_MHz": 1.54}, "O": {"Vzz_1e21_V_per_m2": 4.87, "asymmetry": 0.18, "isotope": "17O", "quadrupole_coupling_size_MHz": 3.02, "highest_NQR_line_MHz": 0.9}}}, "structure": {"cell": {"a": 5.069, "b": 2.898, "c": 6.461, "beta": 104.19}, "sites": [["Ga", "2a", 0, 0, 0], ["V", "2d", 0, 0.5, 0.5], ["O", "4i", 0.1063, 0, 0.326]], "relaxed_in": "r²SCAN+U (U = 1 eV on V)", "starting_structure": "a calculated one from the Alexandria database"}, "ground_state": {"method": "r²SCAN+U", "program": "dft", "energy_above_hull_meV_per_atom": 179, "magnetic_order": "antiferromagnetic"}, "notes_on_the_results": {"notes": ["At Ga, a coarser mesh of k-points changes the gradient by 11%.", "By Löwdin's projections, Ga's p orbital along the axis of Vzz holds 0.63 electrons, and the two across it 0.53 each on average. These counts move charge from anions to cations, so they compare only between sites with like neighbours, and to about 0.03 electron. In our tests an imbalance of under 0.2 electron followed the gradient poorly.", "At V and O, a coarser mesh of k-points may change the gradient by up to a quarter, or by 0.04 × 10²¹ V/m² where it is small.", "Where the asymmetry is near 1, Vzz's sign and axis say little.", "The remaining notes are on the crystal's structure and ground state.", "The crystal's relaxation began in space group R-3m with 4 atoms in the primitive cell, and didn't keep that symmetry.", "The electrons with a U may settle in several states, and this is the lowest that a search found in this cell.", "The crystal comes out as a metal with its U, which suits insulators: a U favours moments, and an order of charges or orbitals that would open a gap can be missed."]}, "run_times": {"this_property": ["r²SCAN+U single point with electric field gradients, 2 runs (8 atoms, spin-polarised): 36 s (2,250 k-points) and 66 s (4,800 k-points) on 16 vCPUs (AMD EPYC).", "r²SCAN+U single point (8 atoms, 1,080 k-points, spin-polarised): 25 s on 16 vCPUs (AMD EPYC).", "Together these used 34 vCPU-minutes."]}}